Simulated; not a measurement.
{"material": "amorphous SiO₂/largely crystalline HfO₂ with an oxide layer of 50% Lu and 50% P", "family": "dipole layers between amorphous silica and largely crystalline hafnia", "design": {"dopant": "P", "codopant": "Lu", "share": 50}, "added_cations_1e14_per_cm2": {"Lu": 3.63, "P": 3.63}, "method": "Learned potentials made this structure. NEP89 quenched the two films, and PET-MAD relaxed them, and then, with every mass set to 25 u, melted the middle of the stack at 5000 K, held it at 3200 K for 4.5 ps, cooled it to 1400 K in 9 ps and then to 100 K, and relaxed it. r²SCAN at 500 eV (PAW, Γ point, dipole correction) then relaxed it for up to 12 steps, towards 0.12 eV/Å. Atoms tagged 0 stayed where the potentials put them, and those tagged 2 moved as one body. The undoped stacks' and crystalline oxides' values were calculated beforehand in the DFT code, with the same PAW files. A threshold shift is the vacuum step of a blank, which is the same stack with a layer of HfO₂, less this stack's. In trials with P alone, no chain of bonds joined the silica to the hafnia in 3 of 16 cells. The shift of such a cell is that of two separate faces with the oxide between them, and not of a bonded gate stack.", "check_against_measurements": "This method missed its check: for six elements, differences between mean shifts were 0.32 V off, where 0.25 was allowed and predicting no change gives 0.44. That supports a large change's direction, and not its size. The other quantities are unchecked. No measured shift was compared for Lu. No measured shift was compared for P.", "limits": "There is no silicon channel, gate metal or fixed charge, and the layer was put at the interface by hand. The potentials have no explicit long-range electrostatics. PET-MAD's energies favour large dipoles more than r²SCAN's do, so it probably exaggerates differences between layers. The slab's free faces can set its gap. The melt's height is fixed by an assumed volume for each oxide, which the added thickness mostly repeats.", "note": "This is one small glass. Its step scatters from glass to glass by 0.6 to 1.2 V, depending on the layer, so only the mean of many is a prediction. A state's shares are as the DFT code divides it among the atoms, and another division would give other shares.", "zero_of_the_shifts": "The blank only adds HfO₂ to HfO₂, which should shift nothing, yet its vacuum step lies 0.26 ± 0.05 V from that of the stack with no layer, for an unknown cause. So the zero of these shifts is unsure by about that much, and those from the blank were mostly more negative than the measured ones.", "threshold_shift_of_all_cells_V": {"mean": -0.295, "standard_error": 0.094, "cells": 126, "mean_from_the_stack_with_no_layer": -0.034}, "r2SCAN": {"vacuum_step_hafnia_less_silica_eV": -2.065, "slab_gap_eV": 3.543, "highest_filled_state_shares": {"O": 0.94, "Si": 0.03, "Hf": 0.01, "Lu": 0.03, "P": 0.0}, "lowest_empty_state_shares": {"O": 0.43, "Si": 0.0, "Hf": 0.57, "Lu": 0.0, "P": 0.0}, "threshold_shift_V": 0.669, "largest_force_left_eV_per_angstrom": 0.066, "dopants": {"Lu": {"effective_coordination_number": 5.05, "oxygen_bond_angstrom": 2.198, "share_of_its_oxygens_on_Si": 0.22, "share_of_its_oxygens_on_Hf": 0.72}, "P": {"effective_coordination_number": 3.98, "oxygen_bond_angstrom": 1.535, "share_of_its_oxygens_on_Si": 0.12, "share_of_its_oxygens_on_Hf": 0.75}}, "Si_O_Si_bridges": 43, "oxygens_on_one_Si": 10, "O_O_bonds": 0}, "structure_from_the_learned_potentials": {"cell_angstrom": [10.5, 10.5, 30.0], "elements": "O O Si O Si O O O O O Si Si O O O O O O O Si O O Si O O O O O Si O O O O Si O Si O Si O O Si O O O Si O O O Si O Si Si Si Si Si O O O O O O O O O Si Si Si Si O Si O Si O O O Hf O O O O O O O Hf Hf O O O O O Hf Hf O O O O O O Hf Hf O O Hf O Hf O O Hf Hf O Hf Hf O O Hf O Hf O O Hf O O O O O O Hf O Hf O O Hf O O O Hf O Hf Hf O O Hf Hf O Lu O O O O O O O Lu Lu O O O O O P O O P P O Lu O P", "tags": "111011001000011111000100110010101011101010011011010000000011000001111111212212121112222111212211112111111221122112221222212122221122111211222112111111111111111111111111", "positions_angstrom": [[0.842, 3.379, 11.989], [9.983, 4.718, 9.416], [2.065, 0.509, 9.631], [2.556, 7.418, 8.862], [1.229, 4.935, 11.709], [0.171, 1.115, 12.825], [2.048, 0.667, 8.035], [3.734, 3.728, 6.102], [1.599, 9.514, 10.034], [0.396, 8.59, 7.818], [4.088, 7.032, 8.512], [5.14, 9.681, 6.983], [4.251, 5.845, 7.424], [2.568, 0.667, 12.854], [4.571, 9.622, 12.108], [0.356, 2.482, 17.492], [0.062, 7.354, 9.918], [2.134, 5.455, 12.902], [7.866, 5.01, 7.713], [4.957, 4.532, 6.786], [5.914, 10.472, 8.184], [8.26, 0.024, 9.406], [1.022, 4.642, 8.675], [4.654, 8.32, 7.722], [6.689, 1.735, 10.74], [6.478, 9.006, 10.454], [7.579, 8.41, 8.013], [7.849, 2.363, 8.452], [0.14, 2.066, 11.46], [9.134, 9.117, 5.941], [10.271, 5.699, 11.761], [1.551, 3.405, 7.764], [5.752, 5.777, 11.82], [1.189, 8.236, 9.166], [6.958, 0.057, 12.65], [9.619, 6.077, 10.322], [6.928, 5.59, 14.063], [7.139, 3.821, 8.532], [6.498, 7.98, 12.974], [9.204, 5.132, 5.57], [5.056, 5.256, 17.004], [6.347, 9.361, 5.907], [3.873, 10.435, 6.31], [1.863, 4.91, 10.088], [6.172, 9.262, 12.047], [7.524, 7.031, 5.826], [8.04, 6.533, 10.397], [0.986, 1.521, 10.218], [2.306, 0.413, 6.452], [3.47, 0.802, 10.384], [7.704, 5.474, 6.164], [7.001, 9.549, 9.008], [0.225, 5.644, 5.957], [2.143, 3.384, 6.222], [7.676, 8.526, 6.388], [5.615, 3.677, 8.003], [6.231, 4.824, 5.758], [2.024, 1.841, 5.718], [5.298, 6.622, 9.548], [9.154, 2.11, 10.886], [0.423, 7.21, 5.501], [0.58, 5.734, 7.551], [1.295, 9.807, 5.786], [1.266, 4.502, 5.393], [0.193, 8.676, 6.226], [5.825, 6.481, 13.261], [6.501, 5.89, 10.415], [8.032, 1.554, 9.861], [6.894, 4.367, 10.022], [6.518, 1.622, 12.359], [4.888, 1.714, 12.516], [3.905, 0.584, 11.933], [9.169, 6.844, 22.773], [8.969, 8.483, 19.646], [7.42, 9.597, 24.546], [5.672, 8.308, 24.166], [3.141, 8.175, 20.397], [2.174, 4.325, 22.583], [5.991, 7.355, 19.508], [3.923, 1.914, 24.605], [2.336, 1.369, 19.286], [5.129, 4.75, 18.544], [5.744, 1.704, 18.169], [9.176, 3.066, 24.171], [0.421, 0.481, 23.072], [5.677, 4.316, 22.586], [0.425, 1.915, 24.6], [4.366, 2.834, 20.613], [9.537, 6.496, 17.14], [6.579, 4.98, 16.487], [9.17, 8.309, 24.165], [5.553, 8.502, 17.664], [3.917, 9.599, 24.541], [7.421, 7.157, 24.593], [3.995, 0.159, 20.994], [2.007, 6.864, 18.306], [4.025, 5.717, 21.012], [5.58, 9.805, 19.332], [7.421, 5.726, 23.066], [10.009, 4.575, 16.929], [9.363, 8.318, 14.881], [0.469, 5.863, 20.984], [5.068, 8.537, 20.766], [7.048, 2.912, 20.358], [9.11, 10.199, 20.329], [3.918, 7.159, 24.592], [3.921, 4.354, 24.538], [2.146, 2.893, 20.549], [0.071, 9.231, 15.934], [0.417, 9.6, 24.537], [3.92, 5.728, 23.066], [7.281, 3.687, 15.041], [9.158, 4.657, 18.864], [7.425, 1.912, 24.607], [3.922, 0.481, 23.078], [0.423, 4.355, 24.534], [5.609, 4.504, 20.4], [5.675, 9.567, 22.588], [2.172, 6.847, 22.768], [5.676, 3.063, 24.173], [2.174, 1.595, 22.784], [1.018, 9.186, 18.062], [5.671, 6.841, 22.776], [7.341, 0.369, 20.992], [2.169, 9.571, 22.583], [9.174, 4.32, 22.583], [2.174, 3.066, 24.169], [5.674, 1.592, 22.791], [2.251, 10.063, 20.024], [6.092, 2.13, 15.738], [9.172, 1.595, 22.787], [7.423, 0.478, 23.08], [0.182, 2.847, 20.786], [0.518, 0.011, 20.897], [7.472, 5.44, 20.876], [2.17, 8.311, 24.162], [4.654, 6.834, 16.932], [5.679, 1.32, 20.1], [0.42, 5.73, 23.061], [7.426, 4.353, 24.541], [9.165, 9.57, 22.586], [8.922, 3.76, 20.556], [2.197, 6.172, 20.185], [0.422, 7.159, 24.588], [2.396, 2.938, 16.63], [3.4, 8.985, 17.874], [3.912, 4.467, 16.135], [1.814, 7.913, 16.081], [7.287, 7.799, 17.161], [4.476, 6.631, 14.062], [9.109, 1.191, 18.835], [2.224, 4.358, 19.312], [8.169, 6.733, 18.895], [8.14, 6.768, 15.498], [7.244, 2.69, 13.296], [1.297, 4.733, 16.145], [9.006, 4.68, 15.232], [8.576, 2.701, 16.795], [9.656, 0.416, 16.554], [2.132, 8.19, 17.577], [3.85, 1.402, 16.575], [1.632, 2.137, 14.706], [5.351, 1.239, 16.729], [9.53, 1.671, 17.423], [5.746, 10.255, 16.58], [2.713, 5.94, 14.861], [1.146, 10.183, 14.58], [1.389, 0.969, 13.801]]}, "structure_after_r2SCAN": {"cell_angstrom": [10.5, 10.5, 30.0], "elements": "O O Si O Si O O O O O Si Si O O O O O O O Si O O Si O O O O O Si O O O O Si O Si O Si O O Si O O O Si O O O Si O Si Si Si Si Si O O O O O O O O O Si Si Si Si O Si O Si O O O Hf O O O O O O O Hf Hf O O O O O Hf Hf O O O O O O Hf Hf O O Hf O Hf O O Hf Hf O Hf Hf O O Hf O Hf O O Hf O O O O O O Hf O Hf O O Hf O O O Hf O Hf Hf O O Hf Hf O Lu O O O O O O O Lu Lu O O O O O P O O P P O Lu O P", "tags": "111011001000011111000100110010101011101010011011010000000011000001111111212212121112222111212211112111111221122112221222212122221122111211222112111111111111111111111111", "positions_angstrom": [[0.802, 3.387, 11.997], [9.988, 4.708, 9.42], [2.099, 0.49, 9.628], [2.556, 7.418, 8.862], [1.228, 4.915, 11.665], [0.21, 1.08, 12.795], [2.048, 0.667, 8.035], [3.734, 3.728, 6.102], [1.568, 9.519, 10.039], [0.396, 8.59, 7.818], [4.088, 7.032, 8.512], [5.14, 9.681, 6.983], [4.251, 5.845, 7.424], [2.599, 0.602, 12.788], [4.628, 9.54, 12.131], [0.347, 2.304, 17.265], [0.068, 7.339, 9.908], [2.194, 5.432, 12.803], [7.866, 5.01, 7.713], [4.957, 4.532, 6.786], [5.914, 10.472, 8.184], [8.287, -0.002, 9.368], [1.022, 4.642, 8.675], [4.654, 8.32, 7.722], [6.703, 1.655, 10.682], [6.504, 8.977, 10.447], [7.579, 8.41, 8.013], [7.849, 2.363, 8.452], [0.168, 2.051, 11.444], [9.134, 9.117, 5.941], [10.282, 5.702, 11.756], [1.551, 3.405, 7.764], [5.708, 5.771, 11.759], [1.189, 8.236, 9.166], [7.012, 0.0, 12.634], [9.626, 6.072, 10.316], [6.793, 5.462, 14.012], [7.139, 3.821, 8.532], [6.601, 7.9, 12.949], [9.204, 5.132, 5.57], [5.097, 5.038, 16.806], [6.347, 9.361, 5.907], [3.873, 10.435, 6.31], [1.869, 4.9, 10.072], [6.23, 9.202, 12.044], [7.524, 7.031, 5.826], [8.045, 6.516, 10.402], [1.094, 1.56, 10.239], [2.306, 0.413, 6.452], [3.542, 0.686, 10.345], [7.704, 5.474, 6.164], [7.001, 9.549, 9.008], [0.225, 5.644, 5.957], [2.143, 3.384, 6.222], [7.676, 8.526, 6.388], [5.615, 3.677, 8.003], [6.231, 4.824, 5.758], [2.024, 1.841, 5.718], [5.325, 6.626, 9.512], [9.194, 2.057, 10.844], [0.423, 7.21, 5.501], [0.58, 5.734, 7.551], [1.295, 9.807, 5.786], [1.266, 4.502, 5.393], [0.193, 8.676, 6.226], [5.791, 6.457, 13.194], [6.505, 5.881, 10.38], [8.062, 1.522, 9.826], [6.903, 4.35, 10.026], [6.545, 1.544, 12.293], [4.925, 1.636, 12.479], [3.951, 0.492, 11.904], [9.198, 6.46, 22.459], [8.909, 8.231, 19.295], [7.448, 9.213, 24.233], [5.701, 7.924, 23.853], [3.191, 7.801, 20.127], [2.203, 3.94, 22.27], [6.011, 7.04, 19.16], [3.952, 1.53, 24.292], [2.355, 1.041, 19.045], [4.993, 4.419, 18.296], [5.812, 1.397, 17.889], [9.204, 2.681, 23.857], [0.45, 0.096, 22.759], [5.706, 3.932, 22.273], [0.454, 1.53, 24.286], [4.385, 2.471, 20.323], [9.579, 6.348, 16.843], [6.68, 4.825, 16.471], [9.199, 7.925, 23.852], [5.558, 8.292, 17.313], [3.946, 9.214, 24.227], [7.45, 6.772, 24.28], [4.049, -0.222, 20.684], [1.991, 6.609, 18.019], [4.029, 5.313, 20.711], [5.626, 9.494, 19.005], [7.45, 5.341, 22.753], [10.044, 4.414, 16.646], [9.46, 8.211, 14.55], [0.546, 5.496, 20.664], [5.112, 8.204, 20.436], [7.07, 2.577, 20.053], [9.136, 9.924, 19.999], [3.947, 6.774, 24.279], [3.95, 3.969, 24.225], [2.159, 2.582, 20.271], [0.085, 9.066, 15.724], [0.446, 9.215, 24.224], [3.948, 5.343, 22.753], [7.278, 3.556, 14.909], [9.184, 4.424, 18.562], [7.454, 1.528, 24.294], [3.951, 0.096, 22.765], [0.452, 3.971, 24.221], [5.631, 4.132, 20.103], [5.704, 9.183, 22.275], [2.201, 6.462, 22.455], [5.704, 2.678, 23.86], [2.203, 1.21, 22.471], [0.984, 8.916, 17.886], [5.7, 6.456, 22.463], [7.363, 0.014, 20.694], [2.198, 9.186, 22.269], [9.202, 3.935, 22.27], [2.203, 2.682, 23.855], [5.703, 1.207, 22.478], [2.282, 9.717, 19.728], [6.096, 1.932, 15.488], [9.201, 1.211, 22.473], [7.452, 0.093, 22.766], [0.206, 2.534, 20.496], [0.539, -0.342, 20.599], [7.482, 5.1, 20.567], [2.199, 7.926, 23.849], [4.615, 6.596, 16.741], [5.708, 0.975, 19.803], [0.449, 5.345, 22.748], [7.455, 3.969, 24.228], [9.194, 9.186, 22.273], [8.943, 3.434, 20.205], [2.253, 5.823, 19.844], [0.451, 6.775, 24.275], [2.48, 2.859, 16.633], [3.358, 8.779, 17.706], [4.036, 4.264, 15.831], [1.832, 7.763, 15.85], [7.294, 7.641, 16.8], [4.458, 6.748, 13.967], [9.092, 1.068, 18.625], [2.247, 3.984, 18.925], [8.127, 6.455, 18.534], [8.239, 6.651, 15.154], [7.309, 2.643, 13.155], [1.364, 4.603, 16.004], [9.03, 4.528, 14.959], [8.579, 2.513, 16.527], [9.626, 0.209, 16.384], [2.112, 7.964, 17.355], [3.845, 1.252, 16.37], [1.691, 2.068, 14.66], [5.34, 1.025, 16.447], [9.524, 1.503, 17.193], [5.649, 10.029, 16.22], [2.784, 5.818, 14.748], [1.205, 10.117, 14.518], [1.441, 0.915, 13.75]]}, "run_times": ["melt and quench of 2 cells with the learned potential PET-MAD, 64 runs (168 atoms): 2,691 to 5,800 s each on 4 vCPUs (AMD EPYC, Intel Xeon).", "r²SCAN relaxation, 128 runs (168 atoms): 142 to 1,393 s each on 16 vCPUs (AMD EPYC, Intel Xeon).", "HSE06 single point, 4 runs (168 atoms): 432 to 876 s each on 16 vCPUs (AMD EPYC, Intel Xeon)."]}